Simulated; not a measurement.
{"formula": "CaSeO4", "space_group": "P2_1/c", "property": "effective masses", "method": {"name": "r²SCAN without spin–orbit coupling or phonons, as the bare bands' conductivity masses, averaged over each edge's carriers at 300 K", "program": "The DFT code and BoltzTraP2 26.3.1", "known_error": "We have no test on bands as narrow as its holes', whose masses depend strongly on the functional, and whose real carriers often hop as small polarons, while in our tests the electrons' masses of 12 semiconductors were 8% off HSE06's."}, "notes": ["A carrier's mass is the harmonic mean over directions.", "The distance to the next band is the least at one k-point, among the states within 0.1 eV of the edge.", "Coordinates of k are in the reciprocal axes of the conventional cell.", "The remaining notes are on the crystal's structure and ground state.", "A crystal with this formula and space group has been made, but this one began from another, predicted structure, and needn't have the same arrangement of atoms.", "The gap in r²SCAN is typically 20 to 30% too narrow, by our tests."], "caution": "The crystal's structure or ground state is in some doubt; see the notes after the results.", "structure": {"cell": {"a": 6.901, "b": 6.005, "c": 9.687, "beta": 121.35}, "sites": [["Ca", "4e", 0.1967, 0.1382, 0.3628], ["Se", "4e", 0.2308, 0.7012, 0.5545], ["O", "4e", 0.0026, 0.6875, 0.8949], ["O", "4e", 0.1754, 0.687, 0.7001], ["O", "4e", 0.2953, 0.0402, 0.0143], ["O", "4e", 0.4317, 0.6151, 0.0958]], "relaxed_in": "r²SCAN", "starting_structure": "a calculated one from the Alexandria database"}, "values": {"electron_mass_mₑ": 0.63, "electron_masses_by_direction_mₑ": {"at 16° from c": 0.58, "along b": 0.59, "at 16° from the normal to the bc plane": 0.74}, "electron_density_of_states_mass_mₑ": 0.62, "effective_density_of_conduction_states_at_300_K_per_cm3": 1.2e+19, "conduction_bottom_at": "Γ", "distance_to_the_next_conduction_band_eV": 0.98, "hole_mass_mₑ": 10, "hole_masses_by_direction_mₑ": {"along a": 4.4, "along b": 26, "normal to the ab plane": 40}, "hole_density_of_states_mass_mₑ": 10, "effective_density_of_valence_states_at_300_K_per_cm3": 8.5e+20, "valence_top_at": "zone-boundary point k = (0.5, 0, 0)", "distance_to_the_next_valence_band_eV": 0.0}, "ground_state": {"method": "r²SCAN", "program": "dft", "energy_above_hull_meV_per_atom": 31, "magnetic_order": "none"}, "notes_on_the_results": {"notes": ["The remaining notes are on the crystal's structure and ground state.", "The crystal lies 31 meV per atom above another structure of this formula, one from the Materials Project in space group Cmce."]}, "run_times": {"this_property": ["r²SCAN single point with band energies, 5 runs (24 atoms, 36 k-points): from 20 s (bands at 48 k-points) to 42 s (bands at 320 k-points) on 16 vCPUs (Intel Xeon), summing to 2.8 min.", "BoltzTraP2, band interpolation and Boltzmann transport (24 atoms, 11 bands, 433 irreducible k-points): 9 s on 4 vCPUs (AMD EPYC).", "Together these used 45 vCPU-minutes."]}}